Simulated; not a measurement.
{"formula": "Y11Mg9Pd4", "space_group": "Cmmm", "property": "relaxed structure and formation energy", "method": {"name": "r²SCAN", "program": "dft", "known_error": "On alloys and other crystals with few anions or none in our tests, it missed measured formation enthalpies by 0.05 eV per atom and volumes by 1.5% on average. Its competing phases and elements may have used any of our builds. Put on one zero, their energies agreed within 0.13 meV per atom in nine of ten, but about one magnetic run in fifty ended in another state."}, "notes": ["A learned potential took the relaxation's first steps, and DFT finished it. No distortion of lower symmetry was looked for, except any that an order of spins or orbitals brings, so the crystal may be unstable against one.", "The hull is built from a list of measured and predicted phases of these elements, in the same method. Most of those were relaxed by a learned potential and then loosely by DFT, which in a few left the potential's cell as it was.", "In our tests the cohesive energies of 22 transition metals missed by 0.4 eV per atom on average, and a compound carries its elements' errors in proportion.", "The states at the Fermi level are averaged over about 0.1 eV.", "A label such as Y1 counts that element's sites, in the structure's order.", "The formation energy is relative to hcp Y (ferromagnetic in r²SCAN, unlike the real metal; the moments lower that metal by about 40 meV per Y atom), hcp Mg and fcc Pd (ferromagnetic in r²SCAN, unlike the real metal; the moments lower that metal by about 10 meV per Pd atom).", "Our list of phases has no other structure of this formula, so none was compared."], "caution": "Some of these results are doubtful; see the notes after them.", "structure": {"cell": {"a": 14.793, "b": 22.47, "c": 3.675}, "sites": [["Y", "2a", 0, 0, 0], ["Y", "4g", 0.3083, 0, 0], ["Y", "4i", 0, 0.1573, 0], ["Y", "4i", 0, 0.3715, 0], ["Y", "8p", 0.246, 0.1692, 0], ["Mg", "2c", 0.5, 0, 0.5], ["Mg", "8q", 0.1057, 0.2606, 0.5], ["Mg", "8q", 0.1459, 0.0711, 0.5], ["Pd", "8q", 0.1491, 0.4, 0.5]], "relaxed_in": "r²SCAN", "before_relaxation": {"source": "a guess, made by putting other elements into another crystal's structure, and relaxing or resizing it with learned potentials", "space_group": "Cmmm", "cell": {"a": 14.858, "b": 22.283, "c": 3.708}, "sites": [["Y", "2a", 0, 0, 0], ["Y", "4g", 0.3075, 0, 0], ["Y", "4i", 0, 0.1585, 0], ["Y", "4i", 0, 0.3709, 0], ["Y", "8p", 0.2469, 0.1689, 0], ["Mg", "2c", 0.5, 0, 0.5], ["Mg", "8q", 0.107, 0.2599, 0.5], ["Mg", "8q", 0.1444, 0.0723, 0.5], ["Pd", "8q", 0.1486, 0.4003, 0.5]]}}, "values": {"formation_energy_eV_per_atom": -0.403, "energy_above_hull_meV_per_atom": 0, "cohesive_energy_eV_per_atom": 3.62, "band_gap_eV": 0.0, "states_at_fermi_level_per_eV_per_atom": 0.88, "unenhanced_sommerfeld_coefficient_mJ_per_K2_per_mol_of_atoms": 2.09, "density_g_per_cm3": 4.41, "volume_Å3_per_atom": 25.45, "magnetic_order": "ferromagnetic", "kind_of_order_is_decided_in_this_method": false, "net_moment_μB_per_formula_unit": 1.05, "dimensions_of_bonding": 3, "is_polar": false, "nearest_neighbours_Å": {"Y–Pd": 2.86, "Mg–Pd": 3.1, "Y–Mg": 3.23}, "neighbours": {"Y1": "8 Mg at 3.25 Å and 4 Y (2 at 3.54 and 2 at 3.68 Å) [cuboctahedron]", "Y2": "4 Pd at 2.97 Å, 6 Mg (2 at 3.38 and 4 at 3.42 Å) and 2 Y at 3.68 Å", "Y3": "8 Mg (4 at 3.35 and 4 at 3.43 Å) and 5 Y (1 at 3.54, 2 at 3.65 and 2 at 3.68 Å)", "Y4": "4 Pd at 2.94 Å, 6 Mg (2 at 3.42 and 4 at 3.47 Å) and 2 Y at 3.68 Å", "Y5": "2 Pd at 2.86 Å (80° apart), 6 Mg (2 at 3.23, 2 at 3.27 and 2 at 3.45 Å) and 4 Y (1 at 3.63, 1 at 3.65 and 2 at 3.68 Å)", "Mg1": "4 Pd at 3.15 Å, 8 Y (4 at 3.38 and 4 at 3.42 Å) and 2 Mg at 3.68 Å", "Mg2 and Mg3": "3 Mg (1 at 3.13 to 3.20 and 2 at 3.68 Å), 1 Pd at 3.10 to 3.20 Å and 8 Y at 3.23 to 3.47 Å [distorted anticuboctahedron]", "Pd": "6 Y (2 at 2.86, 2 at 2.94 and 2 at 2.97 Å) and 3 Mg (1 at 3.10, 1 at 3.15 and 1 at 3.20 Å)"}, "shortest_distances_of_other_pairs_Å": {"Pd–Pd": 3.68}, "lowest_mixture_of_other_formulas": [{"formula": "Y5Mg4Pd2", "space_group": "Pbam", "share_of_atoms": 0.917, "formation_energy_eV_per_atom": -0.429, "structure_is_by_analogy": true}, {"formula": "YMg", "space_group": "Pm-3m", "share_of_atoms": 0.083, "formation_energy_eV_per_atom": -0.112, "structure_is_from": "the Materials Project"}], "energy_above_that_mixture_meV_per_atom": 0}, "notes_on_the_results": {"notes": ["Another state ties with parallel spins, which are shown by convention.", "The relaxed crystal is itself among the listed phases, one built by analogy with a form of Tb₁₁Pd₄In₉.", "The magnetic order is undecided, since the lowest states are too close to rank with confidence. DFT often gives a metal weak moments that the real one lacks, so this one's may not be real."]}, "run_times": {"relaxation_and_ground_state": ["The learned potential PET-MAD, first guess at the structure, which DFT may not use (24 atoms): 15 s on 4 vCPUs (AMD EPYC).", "r²SCAN single point, 2 runs (24 atoms): 32 s (56 k-points, light settings) and 45 s (18 k-points, spin-polarised) on 4 vCPUs (Intel Xeon).", "r²SCAN single point, 15 runs (spin-polarised): from 11 s (24 atoms, 56 k-points, light settings) to 5.0 min (48 atoms, 40 k-points, light settings) on 16 vCPUs, summing to 22 min.", "r²SCAN relaxation (24 atoms, 64 k-points, spin-polarised, 5 steps): 34 s on 16 vCPUs (AMD EPYC).", "r²SCAN single point with band energies (24 atoms, 176 k-points, bands at 94 k-points, spin-polarised): 92 s on 16 vCPUs (AMD EPYC).", "Together these used 6.6 vCPU-hours."]}}